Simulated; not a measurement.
{"formula": "InSnSb", "space_group": "Cm", "property": "Mössbauer parameters", "of": {"nucleus": "119Sn"}, "method": {"name": "r²SCAN+rVV10", "program": "dft", "known_error": "In our tests its isomer shifts missed 27 measured ones by 0.12 mm/s on average, and its splittings were typically a quarter off, and too large for tin(II)."}, "notes": ["The parameters are for atoms at rest. Velocities are for the γ ray of 23.87 keV. The splitting has the sign of eQVzz, for the excited level's tabulated quadrupole moment Q of −132 mb (Stone, IAEA, INDC(NDS)-0833, 2021). A site's number counts its element's sites in the structure's order.", "The isomer shift is against CaSnO₃ or SnO₂, from the density at the nucleus by a straight line that is fitted to the measured shifts of 27 sites. How well it ranks similar crystals hasn't been tested.", "Spin–orbit coupling is left out, which can move the gradients at and beside In, Sn and Sb. In our tests it moved some heavy elements' by next to nothing, and Bi's in Bi₂Se₃ by over half.", "Where the asymmetry is near 1, the signs and Vzz's axis say little."], "structure": {"cell": {"a": 6.668, "b": 5.902, "c": 8.603, "beta": 104.01}, "sites": [["In", "2a", 0, 0, 0], ["In", "2a", 0.0835, 0, 0.5999], ["Sn", "2a", 0.3408, 0, 0.3398], ["Sn", "2a", 0.4362, 0, 0.9349], ["Sb", "2a", 0.6546, 0, 0.6736], ["Sb", "2a", 0.763, 0, 0.2632]], "relaxed_in": "r²SCAN+rVV10", "starting_structure": "a calculated one from the Alexandria database"}, "values": {"sites": {"Sn1": {"isomer_shift_mm_per_s": 2.63, "quadrupole_splitting_mm_per_s": 0.28, "Vzz_1e21_V_per_m2": -3.01, "asymmetry": 0.85, "Vzz_axis": "at 53° to its shortest bond (to Sb)"}, "Sn2": {"isomer_shift_mm_per_s": 2.52, "quadrupole_splitting_mm_per_s": 1.01, "Vzz_1e21_V_per_m2": -11.2, "asymmetry": 0.73, "Vzz_axis": "along b (towards a neighbouring In)"}}, "mean_isomer_shift_mm_per_s": 2.57}, "ground_state": {"method": "r²SCAN+rVV10", "program": "dft", "energy_above_hull_meV_per_atom": 137, "magnetic_order": "none"}, "notes_on_the_results": {"notes": ["At Sn1, a coarser mesh of k-points changes the quadrupole splitting by 0.02 mm/s.", "By Löwdin's projections, Sn1's valence shell holds 1.59 s and 2.34 p electrons, of which the p orbital along the axis of Vzz holds 0.81 electrons, and the two across it 0.77 each on average; Sn2's valence shell holds 1.50 s and 2.43 p electrons, of which the p orbital along the axis of Vzz holds 0.90 electrons, and the two across it 0.77 each on average. These counts move charge from anions to cations, so they compare only between sites with like neighbours, and to about 0.03 electron. In our tests an imbalance of under 0.2 electron followed the gradient poorly. In a few test crystals an s electron was worth about +3.6 mm/s of shift, and a p electron −0.4."]}, "run_times": {"this_property": ["r²SCAN+rVV10 single point with electric field gradients, 2 runs (6 atoms): 23 s (2,527 k-points) and 27 s (1,176 k-points) on 16 vCPUs.", "r²SCAN+rVV10 single point (6 atoms, 605 k-points): 10 s on 16 vCPUs (AMD EPYC).", "Together these used 16 vCPU-minutes."]}}